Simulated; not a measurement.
{"formula": "La3YO6", "space_group": "R-3", "property": "point defect", "of": {"defect": "interstitial Y"}, "method": {"name": "r²SCAN supercell at one k-point, searched from several starting structures in PBEsol, corrected for its size, and set against HSE06's band edges", "program": "VASP 6.6.1, with our DFT code for the band edges and the permittivity, and pydefect 0.10.1 for the correction", "known_error": "This sort of defect wasn't checked systematically, but donors' levels deeper than 0.1 eV were 0.4 eV from measured ones on average, and anion vacancies' 0.6 eV; formation energies were 0.5 eV off for Schottky and Frenkel pairs, nearly all in halides, and a like calculation of neutral oxygen vacancies was 0.8 eV off."}, "notes": ["Charges from +3 to +1 were calculated, in a supercell of 60 atoms whose images lie 10.1 Å apart. There, at one mean-value k-point, away from Γ, VASP relaxed nine defect structures with PBEsol, and then, with r²SCAN, the best at each charge that the defect held. A relaxation stops, often at its first step in the second functional, once it is predicted to gain under 4 meV more in the first or 8 meV in the second, and that gain is counted. One that runs out of steps may have up to 50 meV left. The size correction (after Kumagai and Oba) uses a static permittivity of 14.9 to 16.6 by axis.", "The remaining notes are on the crystal's structure and ground state.", "The gap in r²SCAN is typically 20 to 30% too narrow, by our tests."], "caution": "Some of these results are doubtful; see the notes after them.", "structure": {"cell": {"a": 10.145, "c": 11.787}, "sites": [["La", "18f", 0.0384, 0.2661, 0.2089], ["Y", "3a", 0, 0, 0], ["Y", "3b", 0, 0, 0.5], ["O", "18f", 0.0274, 0.1845, 0.8776], ["O", "18f", 0.0303, 0.2121, 0.4056]], "relaxed_in": "r²SCAN", "starting_structure": "a calculated one from the Alexandria database"}, "values": {"host_band_gap_eV": 5.38, "stable_charges": [3, 2, 1, 0], "further_charges_may_be_stable": true, "transition_levels": [{"charges": "+3/+2", "above_valence_band_eV": 3.99, "below_conduction_band_eV": 1.4}, {"charges": "+2/+1", "above_valence_band_eV": null, "below_conduction_band_eV": null}, {"charges": "+1/0", "above_valence_band_eV": null, "below_conduction_band_eV": null}], "formation_energy_with_fermi_level_at_valence_band_top_eV": {"+3": -9.59, "+2": -5.61, "+1": null, "0": null}, "formation_energy_with_fermi_level_in_mid_gap_eV": -1.52, "growth_for_these_energies": {"favours_the_defect": "most", "chemical_potentials_from_elements_at_0_K_eV": {"Y": -0.47}, "in_equilibrium_with": ["elemental La", "solid La₂O₃ from the Materials Project", "solid Y₂O₃ from the Materials Project"]}, "opposite_growth": {"chemical_potentials_from_elements_at_0_K_eV": {"Y": -8.03}, "in_equilibrium_with": ["O₂ gas at 1000 K and 1 bar", "solid Y₂O₃ from the Materials Project"], "adds_to_formation_energy_eV": 7.56}, "unpaired_electrons": {"+3": 0, "+2": 1, "+1": 2}, "capture_of_a_carrier": {"charge_before": 2, "captures": "hole", "zero_phonon_line_eV": 3.99, "relaxation_energy_eV": 0.91, "mean_phonon_energy_meV": 43, "huang_rhys_factor": 21.0, "classical_barrier_to_nonradiative_capture_eV": 2.62, "emission_peak_if_radiative_eV": 3.08, "emission_width_at_300_K_eV": 0.56}}, "ground_state": {"method": "r²SCAN", "program": "our DFT code", "energy_above_hull_meV_per_atom": 4, "magnetic_order": "none"}, "notes_on_the_results": {"notes": ["Aligned by the mean electrostatic potential, HSE06's valence-band top lies 0.69 eV below r²SCAN's, and its conduction-band bottom 0.36 eV above r²SCAN's, whose gap is 4.34 eV with the supercell's settings. Unless it is said below, a deep level stays put while those edges move, so its depth changes by that edge's shift.", "The level (+1/0) isn't given: a further electron may well be held like the one before it, but this method can't show how deeply. It isn't known whether the defect can turn negative. It isn't clear whether one of its orbitals shifts with a band edge from r²SCAN to HSE06, which leaves its level (+2/+1) unsettled.", "At a charge of +3, it has 6 O at 2.21 to 2.34 Å. At a charge of +2, with one unpaired electron and 44% of the atoms' spin on one Y, it has 6 O at 2.21 to 2.37 Å. At a charge of +1, with two unpaired electrons and 32% of the atoms' spin on one Y, it has 6 O at 2.20 to 2.37 Å, and one Y atom has moved 0.7 Å away from it.", "These energies put the crystal 4 meV per atom above its competing phases of other formulas, which is within the functional's error, so it is taken as level with them, which narrows the chemical potentials' range or fixes them. From its element at 0 K, whatever else that would form, it costs 0.47 eV less.", "At a charge of +2 the defect can capture a hole from the valence-band top, which frees 3.99 eV. The atoms then move, by 3.3 amu^½ Å in mass-weighted distance, and give 0.91 eV to phonons, so the emission peaks at 3.08 eV. Of that relaxation, 0.17 eV is the correction for the cell's size, mostly for the ions' polarisation beyond it. The motion and its forces are only those within the cell. By the forces that set off that motion, the phonons' mean energy is 43 meV, and so the Huang–Rhys factor is 21. That makes the band 0.47 eV wide at half its height in the cold, and 0.56 eV at 300 K. The two states' parabolas cross 2.6 eV up, which is the classical barrier to capture without light. Any error in HSE06's gap passes into these energies. Stiff modes rule the phonons' mean energy, so the Huang–Rhys factor is a lower bound. The hole is taken from its band's edge, though by this method it first traps itself in this crystal, by 0.47 eV, which would lower the zero-phonon line by as much. In our tests in GaN, this method's emission peaks were 0.15 to 0.9 eV too low.", "Much of the conduction-band bottom lies on La, whose 4f levels r²SCAN misplaces, so the defect's levels are less sure than usual.", "These numbers aren't settled, and are only for information. With the Fermi level at the valence-band top, the formation energy came out at −0.81 eV at a charge of +1 and 4.54 eV or less at 0. A bound isn't a run's energy, but that of the next charge with a weakly bound carrier added. Counted from the valence-band top, the runs put the level (+2/+1) at 4.79 eV.", "O₂ is taken as no richer than at 1000 K and 1 bar, and all else is at 0 K. With the Fermi level less than 3.20 eV above the valence-band top its energy is below zero, so it would form until it had pushed the Fermi level back.", "Each charge's spin was chosen at a k-point that splits degenerate levels, and in PBEsol unless another came close there, so a higher one may be the true one. Only its likeliest places were calculated, so a lower one may have been missed. Only the nearest neighbours are listed, so longer bonds may be left out. Where Y has a partly filled d shell, its levels are less sure, since r²SCAN misplaces such a shell. HSE06 often makes so wide a gap too narrow, by a few tenths of an eV or, in the widest, by over 2 eV, so levels may lie further from one edge or both than is given, and one just inside the true gap may be missed. The edges' error also passes into the formation energies of charged states, and of those with a shallow or localised carrier.", "The remaining notes are on the crystal's structure and ground state.", "Learned potentials relaxed some other structures of this formula and put them higher, and DFT didn't calculate them, so one may still be lower."]}, "run_times": {"this_property": ["Our DFT code, r²SCAN single point (20 atoms, 32 k-points): 11 s on 4 vCPUs (Intel Xeon 6975P-C).", "Our DFT code, HSE06 single point with band energies (20 atoms, 3×3×3 k-mesh, bands at 1 k-point): 72 s on 16 vCPUs (AMD EPYC).", "Our DFT code, r²SCAN single point with band energies (20 atoms, 54 k-points, bands at 4 k-points): 6 s on 16 vCPUs (AMD EPYC).", "Our DFT code, r²SCAN DFPT Γ-point phonons, permittivity and Born charges with their ground state (20 atoms, 32 k-points, further k-points of its own for the field's response): 32 s on 16 vCPUs (AMD EPYC).", "pydefect, finite-size charge corrections, 21 runs: 2 to 4 s each on 4 vCPUs (AMD EPYC), summing to 51 s.", "Its runs, timed or not, include those on the perfect crystal, and any on an element, but not those behind its hull of competing phases."]}}